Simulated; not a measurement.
{"formula": "Cs2TeI6", "space_group": "Fm-3m", "property": "the gap in a hybrid made for molecules, with unscreened exchange at long range", "method": {"name": "a long-range corrected hybrid, starting from the crystal as relaxed in r²SCAN+rVV10", "program": "dft", "settings": {"hybrid": "LC-wPBE"}, "run_in": "LC-ωPBE", "as_run": ["The DFT code calculated the crystal as relaxed in r²SCAN+rVV10, with no atom moved, in LC-ωPBE, which has no exact exchange at short range and 100% at long range, on PBE."], "in_general": "CAM-B3LYP (Yanai et al., 2004) and LC-ωPBE (Vydrov and Scuseria, 2006) lack a crystal's screening. Spin–orbit coupling and zero-point motion are left out. Allowing for those, in our tests CAM-B3LYP's gaps were 1 to 3 eV too wide in semiconductors and main-group oxides, and LC-ωPBE's 4 to 5, reaching 5 and 7 with partly filled d shells. CAM-B3LYP was within about 1 eV in alkali halides and alkaline-earth fluorides. The DFT code gives the levels and the moments. Our own scripts find the band edges, taking levels between the k-mesh's points from a like hybrid of shorter range.", "caveats": ["Spin–orbit coupling, which is left out, may narrow this gap. In our tests on 207 iodides, pooled over methods from PBE and r²SCAN to hybrids and G₀W₀, it took 0.2 eV off the gap in the median, and up to 0.5."]}, "notes": ["The DFT code calculated the crystal as relaxed in r²SCAN+rVV10, with no atom moved, in LC-ωPBE, which has no exact exchange at short range and 100% at long range, on PBE."], "structure": {"cell": {"a": 11.683}, "sites": [["Cs", "8c", 0.25, 0.25, 0.25], ["Te", "4a", 0, 0, 0], ["I", "24e", 0.252, 0, 0]], "relaxed_in": "r²SCAN+rVV10", "starting_structure": "a calculated one from the Materials Project"}, "values": {"band_gap_by_LC-ωPBE_in_eV": 5.4}, "notes_on_the_results": {"notes": ["Band gap (LC-ωPBE): 5.40 eV, indirect, from X to L. The least direct gap is 5.86 eV, at L. Spin–orbit coupling, which is left out, may narrow this gap. In our tests on 207 iodides, pooled over methods from PBE and r²SCAN to hybrids and G₀W₀, it took 0.2 eV off the gap in the median, and up to 0.5. r²SCAN+rVV10's own gap is 1.46 eV, from Γ to L, and its least direct gap is 1.80 eV."]}, "run_times": {"this_calculation": ["LC-ωPBE single point (9 atoms, 4×4×4 k-mesh): 42 s on 16 vCPUs (AMD EPYC).", "The DFT code, double-range-separated hybrid single point with band energies (9 atoms, 4×4×4 k-mesh, bands at 1 k-point): 1.8 min on 16 vCPUs (Intel Xeon).", "Together these used 39 vCPU-minutes."]}}